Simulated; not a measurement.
{"formula": "SiSeS", "space_group": "C2/m", "property": "refractive index and optical absorption", "method": {"name": "r²SCAN+rVV10 by independent particles, moved to HSE06's gap, without excitons, local fields, phonons or spin–orbit coupling", "program": "dft", "known_error": "In our tests on 54 crystals with direct gaps over 1.2 eV, it missed the refractive index measured below the gap by 3% on average, while Abbe numbers were about a quarter too high, and absorption near the edge was often only half the measured."}, "notes": ["Local fields would lower the index and the absorption most for light polarised perpendicular to its chains.", "The onsets share the error of HSE06's gap. In our tests on 150 semiconductors to which it gave 1 to 4 eV, HSE06 missed the measured gap by 0.3 eV on average, and was up to about 1 eV too narrow in ionic ones.", "Coordinates of k are in the reciprocal axes of the conventional cell.", "The remaining notes are on the crystal's structure and ground state.", "The gap in r²SCAN+rVV10 is typically 20 to 30% too narrow, by our tests."], "caution": "Some of these results are doubtful; see the notes after them.", "structure": {"cell": {"a": 11.302, "b": 5.684, "c": 5.684, "beta": 120.36}, "sites": [["Si", "4g", 0, 0.2438, 0], ["Se", "4i", 0.3733, 0, 0.6543], ["S", "4i", 0.1136, 0, 0.9043]], "relaxed_in": "r²SCAN+rVV10", "starting_structure": "a calculated one from the Open Quantum Materials Database"}, "values": {"refractive_index_at_long_wavelengths": 2.17, "electronic_permittivity": 4.73, "refractive_index_at_589_nm": 2.25, "refractive_index_at_589_nm_by_polarisation": {"at 19° from a": 2.09, "at 49° from c": 2.25, "along b": 2.41}, "birefringence_at_long_wavelengths": 0.286, "birefringence_at_589_nm": 0.319, "abbe_number": 21, "onset_of_direct_absorption_at_1_per_μm_eV": 3.82, "onset_above_band_gap_eV": 0.67, "onset_of_direct_absorption_at_10_per_μm_eV": 4.55, "direct_absorption_at_589_nm_per_μm": 0, "efficiency_of_an_ideal_solar_cell_0.5_μm_thick_by_direct_absorption_percent": 0.3}, "ground_state": {"method": "r²SCAN+rVV10", "program": "dft", "energy_above_hull_meV_per_atom": 15, "magnetic_order": "none"}, "notes_on_the_results": {"notes": ["Every transition is moved up by 0.69 eV, which makes the least direct gap 3.54 eV, as in HSE06. The band gap in HSE06 is 3.15 eV, and without phonons nothing is absorbed between the two.", "The transition across r²SCAN+rVV10's least direct gap, at the zone-boundary point k = (1, 0, 0), is weak: its Kane energy 2|p|²/m is 0.02 eV, as a mean over polarisations. The first transition at that point whose mean Kane energy is 1 eV or more lies 1.33 eV higher.", "Some polarisation reaches 1 per μm at 3.76 eV, and at 3.87 eV all of them do, a spread of 0.11 eV.", "Up to 11 eV, the mean ε₂, smoothed, has peaks of 8.0 at 6.4 eV and 10 at 7.7 eV.", "Sunlight (AM1.5G) offers 1.2 mA/cm² above the band gap of 3.15 eV, of which a film 500 nm thick on a mirror, with no reflection at its front, absorbs 0.1. With only the radiative loss of a perfect absorber with that gap, a film's efficiency would be 0.3%. That counts only direct absorption. With so indirect a gap a real film also absorbs with a phonon's help, as silicon does, and could be far more efficient."]}, "run_times": {"this_property": ["HSE06 single point with band energies, 2 runs (6 atoms, 60 k-points): 17 s (bands at 1 k-point) and 31 s (bands at 3 k-points) on 16 vCPUs (AMD EPYC).", "r²SCAN+rVV10 single point with independent-particle optics, 2 runs (6 atoms, 120 k-points): 15 s (1 k-point for the optics, 13 empty bands) and 3.2 min (29 empty bands) on 4 vCPUs (Intel Xeon).", "Together these used 27 vCPU-minutes."]}}